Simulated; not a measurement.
{"formula": "YMg14Mn", "space_group": "Amm2", "property": "plasma frequency and Fermi velocity", "method": {"name": "r²SCAN", "program": "The DFT code and BoltzTraP2 26.3.1", "known_error": "In our tests on 28 metals, its plasma frequencies missed the measured ones by 13% in the median and were mostly too high, most of all in the magnets Fe and FeSn, at 1.7 and 2.6 times the measured."}, "notes": ["BoltzTraP2 interpolated the bands from 1745 irreducible k-points. The sums over the Fermi surface are at 300 K, without spin–orbit coupling. The plasma frequency is Drude's, unscreened. All electrons are taken to have one mean free path λ, which isn't calculated. Correlations that make electrons heavier are left out.", "These are the figures of the magnetic order that is given, and can change much with that order.", "The remaining notes are on the crystal's structure and ground state.", "r²SCAN can give a metal moments that are too large, or that the real one lacks, and can choose the wrong order."], "values": {"plasma_frequency_eV": 4.11, "rms_fermi_velocity_1e5_m_per_s": 5.66, "resistivity_times_mean_free_path_1e-16_ohm_m2": 18.1, "lowest_plasma_frequency_eV": 3.08, "highest_plasma_frequency_eV": 4.64, "resistivity_times_mean_free_path_along_best_axis_1e-16_ohm_m2": 14.7, "resistivity_times_mean_free_path_along_worst_axis_1e-16_ohm_m2": 29.1, "spin_polarisation_of_current_percent": -6}, "structure": {"cell": {"a": 10.248, "b": 6.343, "c": 11.278}, "sites": [["Y", "2a", 0, 0, 0], ["Mg", "2b", 0.5, 0, 0.0078], ["Mg", "2b", 0.5, 0, 0.5061], ["Mg", "4c", 0.2349, 0, 0.3491], ["Mg", "4c", 0.2578, 0, 0.8409], ["Mg", "4d", 0, 0.2431, 0.7492], ["Mg", "4e", 0.5, 0.2455, 0.2578], ["Mg", "8f", 0.2514, 0.2474, 0.593], ["Mn", "2a", 0, 0, 0.5151]], "relaxed_in": "r²SCAN", "starting_structure": "a calculated one from the Alexandria database"}, "ground_state": {"method": "r²SCAN", "program": "dft", "energy_above_hull_meV_per_atom": 48, "magnetic_order": "ferromagnetic"}, "notes_on_the_results": {"notes": ["The plasma frequency is 4.64 eV along c, 4.43 along b and 3.08 along a, with a root mean square of 4.11.", "The resistivity times λ is 14.7 × 10⁻¹⁶ Ω m² along c, 15.8 along b and 29.1 along a, with a harmonic mean of 18.1.", "The mean plasma frequency is 2.82 eV for the majority spin and 2.98 eV for the minority spin, which add in squares. In these sums the two spins have 0.21 and 0.25 states per eV and atom, with root-mean-square velocities of 5.71 and 5.62 × 10⁵ m/s. With one relaxation time, the current's spin polarisation is 6%, in favour of the minority spin."]}, "run_times": {"this_property": ["r²SCAN single point with band energies, 12 runs (16 atoms, 648 k-points, spin-polarised): from 89 s (bands at 122 k-points) to 2.7 min (bands at 582 k-points) on 16 vCPUs (AMD EPYC), summing to 27 min.", "BoltzTraP2, band interpolation and Boltzmann transport, 5 runs (16 atoms, 21 bands): from 6 s (52 irreducible k-points) to 29 s (1,745 irreducible k-points) on 4 vCPUs (AMD EPYC), summing to 66 s.", "Together these used 7.1 vCPU-hours."]}}